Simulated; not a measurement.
{"series": "added X (3.6 per nm², or 1/4 for each (1×1) cell of the unreconstructed face), on bare Mo(110)", "what_changes": "the halogen X", "about": "These values are gathered from the members' own records, and the series may have further members that aren't given here. A pair of members is compared in the methods that have both. The methods disagree on it if two put it in opposite orders, each by more than any stated margin, and it's otherwise too close to tell if one is within that margin. Signs are counted likewise. A percentage is null where the mean size is within the margin. Agreement between methods doesn't show that they're right.", "quantities": [{"quantity": "the mean energy of 1/2 X₂(g) → X(surface), in eV", "methods_and_checks": ["r²SCAN+rVV10, on the lowest structures that a search on learned potentials and DFT's relaxations found. A mean or a change counts from the starting surface. RPBE and rev-vdW-DF2 are single points on the r²SCAN+rVV10 structures and lattice, and of those only rev-vdW-DF2 has dispersion. The cell keeps the untreated lattice, so a modified layer can be strained. Energies have no zero-point, thermal or spin–orbit terms, and none is a barrier. Against measurements, r²SCAN+rVV10 overbound atoms on metals by a mean 12% of their bonds (28% for halogens), where RPBE erred by 5%, and its shifts of levels were off by 38%. Both missed our marks."], "members": [{"member": "F", "note": "The added atoms lie on the surface, and break none of its back bonds.", "r²SCAN+rVV10": -4.37, "RPBE": -3.69, "rev-vdW-DF2": -4.08}, {"member": "Cl", "note": "The added atoms lie on the surface, and break none of its back bonds.", "r²SCAN+rVV10": -3.29, "RPBE": -2.56, "rev-vdW-DF2": -3.03}, {"member": "Br", "note": "The added atoms lie on the surface, and break none of its back bonds.", "r²SCAN+rVV10": -3.09, "RPBE": -2.35, "rev-vdW-DF2": -2.84}], "agreement": {"margin": 0.03, "all methods": {"on_each_member's_sign": {"agree": 3, "disagree": 0}, "on_each_pair's_order": {"agree": 3, "disagree": 0}}, "RPBE against r²SCAN+rVV10": {"on_each_member's_sign": {"agree": 3, "disagree": 0}, "on_each_pair's_order": {"agree": 3, "disagree": 0}, "mean_difference": 0.717, "mean_absolute_difference_as_percent_of_the_mean_size": 20.0, "mean_absolute_difference_in_changes_between_members_as_percent_of_their_mean_size": 4.7}, "rev-vdW-DF2 against r²SCAN+rVV10": {"on_each_member's_sign": {"agree": 3, "disagree": 0}, "on_each_pair's_order": {"agree": 3, "disagree": 0}, "mean_difference": 0.267, "mean_absolute_difference_as_percent_of_the_mean_size": 7.4, "mean_absolute_difference_in_changes_between_members_as_percent_of_their_mean_size": 3.1}}}, {"quantity": "the change of the work function, in eV", "methods_and_checks": ["r²SCAN+rVV10, on the lowest structures that a search on learned potentials and DFT's relaxations found. A mean or a change counts from the starting surface. RPBE and rev-vdW-DF2 are single points on the r²SCAN+rVV10 structures and lattice, and of those only rev-vdW-DF2 has dispersion. The cell keeps the untreated lattice, so a modified layer can be strained. Energies have no zero-point, thermal or spin–orbit terms, and none is a barrier. Against measurements, r²SCAN+rVV10 overbound atoms on metals by a mean 12% of their bonds (28% for halogens), where RPBE erred by 5%, and its shifts of levels were off by 38%. Both missed our marks."], "members": [{"member": "F", "r²SCAN+rVV10": 0.0, "RPBE": 0.02, "rev-vdW-DF2": 0.03}, {"member": "Cl", "r²SCAN+rVV10": -0.12, "RPBE": -0.06, "rev-vdW-DF2": -0.11}, {"member": "Br", "r²SCAN+rVV10": -0.31, "RPBE": -0.25, "rev-vdW-DF2": -0.32}], "agreement": {"margin": 0.03, "all methods": {"on_each_member's_sign": {"agree": 2, "disagree": 0, "too_close_to_tell": 1}, "on_each_pair's_order": {"agree": 3, "disagree": 0}}, "RPBE against r²SCAN+rVV10": {"on_each_member's_sign": {"agree": 2, "disagree": 0, "too_close_to_tell": 1}, "on_each_pair's_order": {"agree": 3, "disagree": 0}, "mean_difference": 0.0467, "mean_absolute_difference_as_percent_of_the_mean_size": 32.6, "mean_absolute_difference_in_changes_between_members_as_percent_of_their_mean_size": 12.9}, "rev-vdW-DF2 against r²SCAN+rVV10": {"on_each_member's_sign": {"agree": 2, "disagree": 0, "too_close_to_tell": 1}, "on_each_pair's_order": {"agree": 3, "disagree": 0}, "mean_difference": 0.01, "mean_absolute_difference_as_percent_of_the_mean_size": 11.6, "mean_absolute_difference_in_changes_between_members_as_percent_of_their_mean_size": 12.9}}}, {"quantity": "the energy to take off Mo(g), in eV", "methods_and_checks": ["r²SCAN+rVV10. Each value is one local removal from the lowest structure that a search found, with ligands from within 5 Å. What stays behind was only relaxed, so a value is an upper bound, and can jump by several eV between members with the atom that was within reach and how well its hole heals. All the methods share those structures, so their agreement doesn't make such a jump a trend in etching. None has been checked against a measurement. RPBE and rev-vdW-DF2 are single points on the r²SCAN+rVV10 structures and lattice, and of those only rev-vdW-DF2 has dispersion. The cell keeps the untreated lattice, so a modified layer can be strained. Energies have no zero-point, thermal or spin–orbit terms, and none is a barrier."], "members": [{"member": "F", "note": "Bonds cut: 6 Mo–Mo and 1 Mo–F. With the rest in its lowest known form it would be 6.76 eV in r²SCAN+rVV10.", "r²SCAN+rVV10": 7.1, "RPBE": 6.49, "rev-vdW-DF2": 7.76}, {"member": "Cl", "note": "Bonds cut: 6 Mo–Mo and 1 Mo–Cl.", "r²SCAN+rVV10": 6.94, "RPBE": 6.39, "rev-vdW-DF2": 7.68}, {"member": "Br", "note": "Bonds cut: 6 Mo–Mo and 1 Mo–Br.", "r²SCAN+rVV10": 7.22, "RPBE": 6.75, "rev-vdW-DF2": 7.94}], "agreement": {"margin": 0.03, "all methods": {"on_each_member's_sign": {"agree": 3, "disagree": 0}, "on_each_pair's_order": {"agree": 3, "disagree": 0}}, "RPBE against r²SCAN+rVV10": {"on_each_member's_sign": {"agree": 3, "disagree": 0}, "on_each_pair's_order": {"agree": 3, "disagree": 0}, "mean_difference": -0.543, "mean_absolute_difference_as_percent_of_the_mean_size": 7.7, "mean_absolute_difference_in_changes_between_members_as_percent_of_their_mean_size": 50.0}, "rev-vdW-DF2 against r²SCAN+rVV10": {"on_each_member's_sign": {"agree": 3, "disagree": 0}, "on_each_pair's_order": {"agree": 3, "disagree": 0}, "mean_difference": 0.707, "mean_absolute_difference_as_percent_of_the_mean_size": 10.0, "mean_absolute_difference_in_changes_between_members_as_percent_of_their_mean_size": 28.6}}}]}